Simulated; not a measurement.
{"formula": "SrNiIrGe2", "space_group": "I-4m2", "property": "orbital make-up of the electronic states", "method": {"name": "r²SCAN, with Löwdin's projections of the states", "program": "our DFT code", "known_error": "In our tests on 61 crystals, our DFT code and VASP agreed within 0.05 eV on a centre and 1 point on a share nine times in ten, but another choice of orbitals often changes a share by 10 to 60% of itself, and typically moves a centre by 0.1 eV, or by 0.3 for an early metal's d and 0.7 for a metal's p."}, "notes": ["Our DFT code projects the states on free atoms' orbitals, made orthogonal by Löwdin's method, and our own script averages over energy, so counts and shares are approximate.", "A shell's centre is the mean energy of the middle 80% of its filled states, over all its element's atoms, and its marks are the means around their 10% and 90% points. Its count includes its share of the bonds, so a formally empty shell has one too.", "Energies are from the Fermi level, and states are counted down to −12 eV, or −17 for Ge 4s and Ge 4p. A shell may have gaps between its marks, so its centre is a mean and needn't be a level. Weight in a distant band can pull a mark far out, and the centre too.", "Densities of states are of both spins, and are converged to about 5%, except beside narrow peaks and in dips. Those at the Fermi level are averaged over about 0.1 eV, so beside a steep edge they take in its tail.", "The rest of the states lies in shells that aren't named, such as most elements' outer s, or in no orbital, as between the atoms. Most metals' empty p shells aren't projected on, so their neighbours' counts and shares take in part of that weight.", "The empty d shell of Sr is projected on for the shares, and not for the counts.", "The d shell of Sr is wide enough to take in part of the neighbours' states, so its weight at the Fermi level can be too high.", "These states are calculated without spin–orbit coupling, which would split Ir 5d."], "caution": "The crystal's structure or ground state is in some doubt; see the notes after the results.", "values": {"filled_shells": {"Ni 3d": {"electrons_per_atom": 8.9, "centre_eV": -2.29, "lower_mark_eV": -3.7, "upper_mark_eV": -1.3}, "Ir 5d": {"electrons_per_atom": 8.2, "centre_eV": -3.3, "lower_mark_eV": -5.5, "upper_mark_eV": -1.3}, "Ge 4s": {"electrons_per_atom": 1.5, "centre_eV": -9.27, "lower_mark_eV": -10.7, "upper_mark_eV": -3.7}, "Ge 4p": {"electrons_per_atom": 3.1, "centre_eV": -3.62, "lower_mark_eV": -5.8, "upper_mark_eV": -0.9}}, "states_at_the_fermi_level_per_eV_per_atom": 0.42, "mean_states_per_eV_per_atom_in_ranges_from_the_fermi_level": {"−1.5 to 0 eV": 0.46, "−0.3 to 0 eV": 0.4, "0 to 0.3 eV": 0.53, "0 to 1.5 eV": 0.5}, "shares_at_the_fermi_level_percent": {"Ge 4p": 28, "Ir 5d": 23, "Ni 3d": 22, "Sr 4d": 16, "Ge 4s": 3, "the rest": 9}, "states_at_the_fermi_level_per_eV_per_atom_of_its_element": {"Sr 4d": 0.33, "Ni 3d": 0.47, "Ir 5d": 0.48, "Ge 4s": 0.032, "Ge 4p": 0.29}}, "structure": {"cell": {"a": 4.128, "c": 10.893}, "sites": [["Sr", "2a", 0, 0, 0], ["Ni", "2c", 0, 0.5, 0.25], ["Ir", "2d", 0, 0.5, 0.75], ["Ge", "4e", 0, 0, 0.3667]], "relaxed_in": "r²SCAN", "starting_structure": "a calculated one from the Open Quantum Materials Database"}, "ground_state": {"method": "r²SCAN", "program": "our DFT code", "energy_above_hull_meV_per_atom": 34, "magnetic_order": "antiferromagnetic", "kind_of_order_is_decided_in_this_method": false}, "notes_on_the_results": {"notes": ["Within 1.5 eV of the Fermi level the density of states, per eV and atom and averaged over about 0.1 eV, is highest (0.68) at the lower end of that range. Within 1.5 eV of the Fermi level it is lowest (0.26) at the upper end of that range.", "The remaining notes are on the crystal's structure and ground state.", "The magnetic order is undecided, since the lowest states are too close to rank with confidence. DFT often gives a metal weak moments that the real one lacks, so this one's may not be real."]}, "run_times": {"this_property": ["Our DFT code, r²SCAN single point with density of states, 2 runs (10 atoms, 324 k-points, 1,536-point k-mesh for the density of states, spin-polarised): 37 to 48 s each on 16 vCPUs (AMD EPYC).", "Of these, the runs added for the analysis of the shells (methods run: r²SCAN) used 13 vCPU-minutes.", "Of these, the runs added for the analysis of the Fermi level (methods run: r²SCAN) used 9.9 vCPU-minutes.", "A calculation may also rest on runs that weren't added for it."]}}